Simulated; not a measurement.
{"material": "A free film of non-polar orthorhombic (Pbcn) ZrO2 with (111) faces, 3 layers of cations thick, at its crystal's own lattice, bare", "series": ["A free film of ZrO2 with faces that come from the fluorite cube's {111}, 3 layers of cations thick, at its crystal's own lattice, bare. What changes is the phase and its face.", "A free film of non-polar orthorhombic (Pbcn) ZrO2 with (111) faces, at its crystal's own lattice, bare. What changes is the thickness.", "A free film of a compound in the phase non-polar orthorhombic (Pbcn) with (111) faces, 3 layers of cations thick, at its crystal's own lattice, bare. What changes is the compound."], "method": "Plane-wave PAW DFT in VASP 6.6.1, with static nuclei and a 600 eV cutoff, on a neutral periodic film of Zr12O24 with 14 Å of vacuum and a dipole correction. It was cut from the crystal's r²SCAN+rVV10 structure (indexed on a cell of 5.029, 5.615 and 5.183 Å at 90.0°, 90.0° and 90.0°), with a face of 7.222 × 7.538 Å at 117.7°. Energies are on a 1×2 k-mesh that is shifted off Γ. Levels are on a 2×2 one with Γ, which can miss a band's edge, and so are HSE06's energies, as differences from r²SCAN+rVV10's. One-shot HSE06 is HSE06's energy and levels on r²SCAN+rVV10's orbitals, without self-consistency. There is no vibrational energy, substrate or electrode. The learned potential PET-MAD, with an electrostatic term of ours, relaxed 272 arrangements of a face on 1 cut between the layers of cations, with the inside held, and then 39 whole films. It also relaxed 15 starts made from the forms that like films take at another thickness or strain, in a smaller cell or in a like compound. This film comes from such a start. With steps from PET-MAD, r²SCAN+rVV10 relaxed 5 structures, and this is the lowest that keeps the phase. The others ended -1.91, -1.91, -1.91 and -1.91 eV from it. One that only DFT keeps may have little or no barrier against leaving its phase. No larger cell was searched, and no other phase unless this film or a like one fell into it. Every atom was free, with no symmetry. The other functionals' values are single points on that structure and on its crystal's. By our own marks, a film keeps its phase if at most a twentieth of its middle layers' bonds break, as few are new, and as vectors they lie within 0.35 Å of the crystal's on average. A bond that moves by over 1.2 Å counts as broken.", "known_errors": ["r²SCAN+rVV10's bare surface energies, as means over Wulff shapes, against 17 measured on oxides, nearly all by calorimetry on powders: 28% off on average (our mark is 25%), and 7 are too large in size; the changes between them are 79% off (mark 50%), and 37 of 49 go the right way. This missed our marks. The measurements disagree too: monoclinic ZrO2 has 3.45 J/m² by its heat of solution (Radha et al., 2009), and 1.93 by that of adsorbing water (Drazin and Castro, 2015).", "r²SCAN+rVV10's shifts of the outer atoms, against 18 from diffraction on TiO2, Al2O3, MgO and ZnO: 64% off on average (our mark is 40%), and 12 are too large in size; 16 of 18 have the right sign. This missed our marks.", "The crystals' ionisation energies in HSE06, one-shot or self-consistent, against 9 from photoemission on oxides and GaN: 7% off on average (our mark is 10%), and 3 are too large in size; the changes between them are 71% off (mark 50%), and 24 of 27 go the right way. This missed our marks.", "A search with twice the effort, from another seed, found a lower form, by over 0.02 J/m², in 0 of 40 bare films that keep their phase. The largest gain was 0.00 J/m², or 0% of their mean surface energy.", "The records give the forms so found, but a film with no such start may have missed as much.", "In PBEsol, Quantum ESPRESSO's energies for each area differ from VASP's by 1.1% on average, in 82 of our bare films.", "On average over the 319 of our bare ZrO2 films that had both, one-shot HSE06 differs from self-consistent HSE06 by 0.2% in the energy for each area, +0.05 eV (+0.6%) in the ionisation energy and +0.12 eV (+2.4%) in the gap."], "doubts": ["Some of these results are doubtful; see the notes after them."], "thickness_at_the_crystal's_density_nm": 0.91, "r²SCAN+rVV10_phase": "Of the 42 bonds that its middle has as cut, it has broken 2, and it has made 1 new. As vectors they lie 0.33 Å from the crystal's. The coordination there is 5.7. So it keeps its phase. It is only metastable, as another film that was found lies 1.91 eV a cell (159 meV per cation) lower in r²SCAN+rVV10, at the same lattice. Of the 42 bonds that that one's middle has as cut, it has broken 0, and it has made 6 new. As vectors they lie 0.36 Å from the crystal's. The coordination there is 6.5. So it has left its phase, as it was cut. Of the compound's crystals that we calculated, each turned and strained to fit, the nearest to its middle is monoclinic (P2₁/c), with the atoms a root-mean-square 0.23 Å off, and the next is non-polar orthorhombic (Pbcn), at 0.31 Å. That is no close fit.", "energies": {"about": "The film's energy over that of its crystal, for the area of its two faces, so it's their mean.", "surface_energy_J_per_m2": {"r²SCAN+rVV10": 1.67, "r²SCAN": 1.454, "PBEsol": 1.361, "LDA": 1.598, "one-shot HSE06": 1.367, "HSE06": 1.364, "spread_as_percent_of_the_main_value": 19}, "the_compound's_usual_phase": "monoclinic (P2₁/c)", "the_film's_energy_over_that_phase's_crystal_meV_per_cation": {"r²SCAN+rVV10": 979.9, "r²SCAN": 854.8, "PBEsol": 842.2, "LDA": 999.4, "one-shot HSE06": 794.0, "HSE06": 796.0}, "its_own_crystal's_part_of_that_meV_per_cation": {"r²SCAN+rVV10": 142.5, "r²SCAN": 125.9, "PBEsol": 159.5, "LDA": 198.1, "one-shot HSE06": 108.6, "HSE06": 112.1}}, "r²SCAN+rVV10_stress": {"about": "The film's stress beyond its crystal's, as the mean of its two faces. It's positive where a face would shrink, and x is along the cell's first axis.", "surface_stress_N_per_m": {"xx": 4.09, "yy": 2.98, "xy": -1.19}}, "levels_eV": {"the_top's_vacuum_over_the_bottom's": {"r²SCAN+rVV10": 0.45, "r²SCAN": 0.46, "PBEsol": 0.41, "LDA": 0.41, "HSE06": 0.5}, "about_the_edges": "Against the vacuum beside each face. The film's own edges are its last filled and first empty levels, wherever in the film they lie. The crystal's edges are those of the bulk, placed by the mean potential at the middle layers' cations, so they leave out surface states and confinement.", "the_film's_own_edges": {"r²SCAN+rVV10": {"top": {"ionisation_energy": 7.13, "electron_affinity": 3.24}, "bottom": {"ionisation_energy": 6.68, "electron_affinity": 2.78}, "gap": 3.89}, "one-shot HSE06": {"top": {"ionisation_energy": 7.88, "electron_affinity": 2.79}, "bottom": {"ionisation_energy": 7.42, "electron_affinity": 2.34}, "gap": 5.09}, "HSE06": {"top": {"ionisation_energy": 7.84, "electron_affinity": 2.89}, "bottom": {"ionisation_energy": 7.34, "electron_affinity": 2.4}, "gap": 4.95}}, "the_crystal's_edges": {"r²SCAN+rVV10": {"top": {"ionisation_energy": 7.67, "electron_affinity": 2.59}, "bottom": {"ionisation_energy": 7.22, "electron_affinity": 2.14}, "gap": 5.08}, "one-shot HSE06": {"top": {"ionisation_energy": 8.42, "electron_affinity": 2.08}, "bottom": {"ionisation_energy": 7.97, "electron_affinity": 1.63}, "gap": 6.34}, "HSE06": {"top": {"ionisation_energy": 8.43, "electron_affinity": 2.19}, "bottom": {"ionisation_energy": 7.94, "electron_affinity": 1.7}, "gap": 6.24}}}, "r²SCAN+rVV10_structure": {"about": "Coordinations are Hoppe's effective ones, with their weighted bond lengths. An anion's charge is Bader's, with its hydrogens'. A face's anions are those down to 1.2 Å under its outer layer of cations.", "space_group_within_0.05_A": "P1", "its_cut_leaves_two_like_faces": true, "the_crystal": {"coordination": 5.7, "bond_A": 2.096, "bader_charge_e": 2.69, "anions": ["8 O on 3 cations at 2.11 Å, -1.35 e"]}, "layers_of_cations_from_the_top": {"coordination": [4.8, 5.7, 4.9], "bond_A": [2.06, 2.102, 2.086], "bader_charge_e": [2.63, 2.68, 2.62]}, "spacings_between_them_A": [3.045, 3.224], "their_changes_from_the_crystal's_percent": [0.3, 6.2], "each_face's_anions_and_any_foreign_ones_inside": {"top": ["3 O on 2 cations at 1.99 Å, -1.26 e", "4 O on 3 cations at 2.13 Å, -1.36 e"], "bottom": ["2 O on 2 cations at 2.02 Å, -1.27 e", "4 O on 3 cations at 2.14 Å, -1.33 e", "1 O on 4 cations at 2.28 Å, -1.40 e"]}, "cell_A": [[7.222, 0.0, 0.0], [-3.502, 6.675, 0.0], [0.0, 0.0, 22.8]], "fractional_positions": {"O": "0.7730 0.5735 0.6927; 0.3862 0.5965 0.6810; 0.2268 0.9109 0.6770; 0.7908 0.9711 0.6569; 0.6111 0.1967 0.6438; 0.1849 0.2401 0.6159; 0.0449 0.5730 0.6039; 0.6494 0.6018 0.5857; 0.4415 0.8662 0.5577; 0.0333 0.8747 0.5482; 0.8728 0.2001 0.5436; 0.4714 0.2537 0.5176; 0.2924 0.4966 0.5075; 0.8572 0.5176 0.4688; 0.7002 0.8650 0.4567; 0.2894 0.8733 0.4556; 0.0907 0.1577 0.4408; 0.5161 0.4634 0.4134; 0.6226 0.1304 0.3979; 0.9592 0.7695 0.3697; 0.9905 0.3358 0.3501; 0.3616 0.7212 0.3364; 0.1973 0.1235 0.3336; 0.5953 0.4456 0.3073", "Zr": "0.5010 0.4174 0.6513; 0.4574 0.8638 0.6470; 0.9469 0.7991 0.6409; 0.9145 0.2767 0.6290; 0.1622 0.1710 0.5265; 0.1282 0.6531 0.5185; 0.6129 0.5917 0.4962; 0.5956 0.0708 0.4926; 0.8958 0.0341 0.3813; 0.7852 0.4574 0.3720; 0.2921 0.9232 0.3698; 0.3383 0.4348 0.3452"}}, "notes_on_the_results": {"doubts": ["ZrO2's free Pbcn crystal isn't quite a minimum in r²SCAN+rVV10. ", "Any faces with which it leaves its phase are passed over, so its faces needn't be those that it has at other thicknesses.", "No barrier towards the lower film was calculated, so this one may only rest on a shoulder on the way there."]}, "run_times": ["a crystal's r²SCAN+rVV10 relaxation in VASP, with steps from PET-MAD, 10 runs (12 to 24 atoms): 274 to 1,537 s each on 16 vCPUs (AMD EPYC, Intel Xeon).", "a search of the faces with the learned potential PET-MAD, 2 runs (36 atoms): 198 to 315 s each on 16 vCPUs (Intel Xeon).", "a film's r²SCAN+rVV10 relaxation in VASP, with steps from PET-MAD, 6 runs (36 atoms): 432 to 2,592 s each on 16 vCPUs (AMD EPYC, Intel Xeon).", "relaxations with the learned potential PET-MAD, 2 runs (36 atoms): 65 to 69 s each on 8 vCPUs (AMD EPYC).", "a film's single points in VASP, in r²SCAN+rVV10, r²SCAN, PBEsol and the LDA, with Bader's charges by critic2 (36 atoms): 447 s on 16 vCPUs (AMD EPYC).", "a film's one-shot HSE06 single point in VASP, after one in r²SCAN+rVV10 (36 atoms): 551 s on 16 vCPUs (Intel Xeon).", "a film's HSE06 single point in VASP, after one in r²SCAN+rVV10 (36 atoms): 2,293 s on 32 vCPUs (Intel Xeon).", "a crystal's single points in VASP, in r²SCAN+rVV10, r²SCAN, PBEsol and the LDA, with Bader's charges by critic2 (12 atoms): 238 s on 8 vCPUs (AMD EPYC).", "a crystal's one-shot HSE06 single point in VASP, after one in r²SCAN+rVV10, 3 runs (12 atoms): 197 to 278 s each on 8 vCPUs (AMD EPYC).", "a crystal's HSE06 single point in VASP, after one in r²SCAN+rVV10, 3 runs (12 atoms): 838 to 1,683 s each on 32 vCPUs (AMD EPYC).", "a crystal's single points in VASP, in r²SCAN+rVV10, r²SCAN, PBEsol and the LDA, with Bader's charges by critic2, 2 runs (12 atoms): 179 to 256 s each on 16 vCPUs (AMD EPYC).", "a crystal's r²SCAN+rVV10 relaxation in VASP, with steps from PET-MAD, 2 runs (12 atoms): 330 to 446 s each on 8 vCPUs (Intel Xeon)."]}